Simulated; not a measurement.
{"material": "Pnnm CrB₄(001) on P-3m1 PtSe₂(0001)", "family": "joints between two conductors", "design": {"substrate": "PtSe2", "film": "CrB4", "fit": 1}, "method": "One abrupt interface between two stoichiometric slabs in vacuum, at 0 K, with the film strained to the substrate. Indices are on the axes of each space group's standard setting. Each crystal was relaxed beforehand in r²SCAN+rVV10 in VASP. The learned potential PET-MAD ranked its faces and endings, and with D3 chose the arrangement, and but for magnetic metals and some other magnets set the film's thinning and inner displacements and each slab's far face, which DFT holds as they are. r²SCAN+rVV10 in our DFT code (PAW, 480 eV, dipole correction) relaxed up to 6 Å on each side of the interface, and the same atoms of each slab alone, for up to three pairs of endings. The values are those of the pair with the highest work of separation less the cost of its two cuts, which is the potential's less what the bare slabs gain in DFT.", "check_against_measurements": {"summary": "The works were compared with published values for 30 pairs. The 6 pairs of solid elements, whose values rest on estimated surface energies, were 0.27 J/m² off (root mean square), but the 24 of a metal on a carbide, nitride or boride, mostly measured as liquid drops and then raised by 28% (the median by which the solid metals' calculated surface energies exceed their liquids' measured surface tensions), were 1.3 J/m² too high on average, and their differences hardly beat predicting none (1.15 against 1.26 J/m²). The work functions of 41 faces, nearly all of elements, were 0.31 eV off, and 0.11 eV too low on average. Works between other compounds, and the distance, are unchecked. About a fifth of the library was added after this comparison: most of its magnets, ordered alloys and semimetals, every crystal of over 24 atoms, and those with Pr, Nd or a noble gas.", "properties": {"work of separation": {"bar": "missed, with an error in a change of 1.18 J/m², against a bar of 0.45 and 1.44 for predicting no change", "least_change_taken_as_resolved": "1.45 J/m²"}, "contact potential": {"bar": "missed, with an error in a change of 0.41 eV, against a bar of 0.30 and 0.82 for predicting no change", "least_change_taken_as_resolved": "0.45 eV"}}}, "warnings": ["Nothing tests how far the two crystals would react in time, or whether this interface could be grown. Other faces, endings or oxygen contents can give very different values."], "caution": "Some of these results are doubtful; see the notes after them.", "substrate": {"formula": "PtSe2", "space_group": "P-3m1", "lattice_lengths_A": [3.73, 3.73, 5.346], "face": "(0001)", "cells_in_the_ending": 1, "outer_planes_before_relaxing": "Se, Pt at 1.3 Å, Se at 2.6 Å", "on_the_relaxed_bare_face": "each element's outermost atom lies at a depth of 0.0 Å for Se and 1.3 Å for Pt", "bare_work_function_eV": 4.95}, "film": {"formula": "CrB4", "space_group": "Pnnm", "lattice_lengths_A": [4.706, 5.452, 2.845], "face": "(001)", "cells_in_the_ending": 1, "outer_planes_before_relaxing": "CrB₄, CrB₄ at 1.4 Å, CrB₄ at 2.8 Å", "on_the_relaxed_bare_face": "each element's outermost atom lies at a depth of 0.0 Å for B and 0.1 Å for Cr", "note": "The lattice lengths are the unstrained crystal's, and the bare levels the strained film's.", "bare_work_function_eV": 4.7}, "fit": "4 cells of CrB₄(001) on 9 of PtSe₂(0001), with [2-10] along [11-20], in 108.5 Å² and 221 atoms; the film is strained by +3.0% and +2.6% in the plane and −1.0% along its normal", "values": {"work_of_separation_J_per_m2": 1.13, "shortest_distance_across_A": 2.11, "contact_potential_eV": -0.25}, "standard_errors": {"contact_potential_eV": 0.18}, "definitions": {"work_of_separation_J_per_m2": "The energy to part the interface into two relaxed slabs, with the film still strained.", "shortest_distance_across_A": "The shortest distance between an atom of the substrate and one of the film.", "contact_potential_eV": "The film's work function less the substrate's, on the bare faces that join.", "standard_errors": "Rough allowances for tied endings, a field in a slab, charge in r²SCAN's bands or a semimetal's gap on the k-mesh. They aren't statistical, and leave out the method's own error."}, "search": ["the learned potential PET-MAD, with D3's dispersion, relaxed 32 placings, and has a work of separation of 1.21 J/m² for this one", "PtSe₂ ends, before relaxing and in one cell of its face, in Se, Pt at 1.3 Å, Se at 2.6 Å", "CrB₄ ends, before relaxing and in one cell of its face, in CrB₄, CrB₄ at 1.4 Å, CrB₄ at 2.8 Å"], "other_endings": [], "bonding": "shortest distance across 2.11 Å (B–Se, the film's atom first); contacts within 1.17 times their covalent radii and 0.7 Å of both atoms' shortest: B–Se 5.5 per nm² at 2.11–2.34 Å, Cr–Se 3.7 per nm² at 2.36–2.90 Å", "structure": {"cell_A": [[11.191, 0.0, 0.0], [-5.595, 9.692, 0.0], [0.0, 0.0, 38.4]], "symbols": "Se Pt Se Se Pt Se Se Pt Se Se Pt Se Se Pt Se Se Pt Se Se Pt Se Se Pt Se Se Pt Se Se Pt Se Se Pt Se Se Pt Se Se Pt Se Se Pt Se Se Pt Se Se Pt Se Se Pt Se Se Pt Se Se Pt Se Se Pt Se Se Pt Se Se Pt Se Se Pt Se Se Pt Se Se Pt Se Se Pt Se Se Pt Se Cr B B B B Cr B B B B Cr B B B B Cr B B B B Cr B B B B Cr B B B B Cr B B B B Cr B B B B Cr B B B B Cr B B B B Cr B B B B Cr B B B B Cr B B B B Cr B B B B Cr B B B B Cr B B B B Cr B B B B Cr B B B B Cr B B B B Cr B B B B Cr B B B B Cr B B B B Cr B B B B Cr B B B B Cr B B B B Cr B B B B Cr B B B B Cr B B B B", "substrate_atoms": 81, "positions_from_the_learned_potential_A": [[1.87, 1.08, 7.53], [-5.59, 9.69, 8.83], [0.0, 2.15, 10.12], [1.87, 1.08, 12.82], [0.0, 0.0, 14.12], [0.0, 2.15, 15.42], [1.94, 1.17, 18.03], [0.04, 0.02, 19.25], [-0.07, 2.14, 20.6], [0.01, 4.31, 7.53], [-1.86, 3.23, 8.83], [-1.86, 5.38, 10.12], [0.0, 4.31, 12.82], [-1.87, 3.23, 14.12], [-1.87, 5.38, 15.42], [0.01, 4.3, 18.11], [9.27, 3.16, 19.26], [-1.95, 5.19, 20.63], [-1.86, 7.54, 7.53], [-3.72, 6.46, 8.83], [-3.73, 8.61, 10.12], [-1.87, 7.54, 12.82], [-3.73, 6.46, 14.12], [-3.73, 8.61, 15.42], [-1.78, 7.53, 18.03], [-3.7, 6.49, 19.24], [-3.73, 8.64, 20.52], [5.6, 1.08, 7.53], [-1.86, 9.69, 8.83], [3.73, 2.15, 10.12], [5.6, 1.08, 12.82], [-1.87, 9.69, 14.12], [3.73, 2.15, 15.42], [5.62, 1.05, 17.99], [-1.82, 9.69, 19.33], [3.88, 2.21, 20.69], [3.74, 4.31, 7.53], [1.87, 3.23, 8.83], [1.87, 5.38, 10.12], [3.73, 4.31, 12.82], [1.87, 3.23, 14.12], [1.87, 5.38, 15.42], [3.63, 4.36, 18.11], [1.87, 3.26, 19.47], [1.57, 5.19, 21.1], [1.87, 7.54, 7.53], [0.01, 6.46, 8.83], [0.0, 8.61, 10.12], [1.87, 7.54, 12.82], [0.0, 6.46, 14.12], [0.0, 8.61, 15.42], [1.79, 7.42, 18.17], [-0.04, 6.4, 19.5], [-0.17, 8.54, 20.8], [9.33, 1.08, 7.53], [1.87, 9.69, 8.83], [7.46, 2.15, 10.12], [9.33, 1.08, 12.82], [1.87, 9.69, 14.12], [7.46, 2.15, 15.42], [9.38, 1.05, 17.91], [1.85, 9.64, 19.26], [7.36, 2.06, 20.52], [7.47, 4.31, 7.53], [5.6, 3.23, 8.83], [5.6, 5.38, 10.12], [7.46, 4.31, 12.82], [5.6, 3.23, 14.12], [5.6, 5.38, 15.42], [7.45, 4.32, 17.93], [5.6, 3.25, 19.24], [5.65, 5.47, 20.53], [5.6, 7.54, 7.53], [3.74, 6.46, 8.83], [3.73, 8.61, 10.12], [5.6, 7.54, 12.82], [3.73, 6.46, 14.12], [3.73, 8.61, 15.42], [5.66, 7.61, 17.87], [3.71, 6.47, 19.42], [3.75, 8.63, 20.58], [-0.35, 4.16, 30.86], [3.33, 8.77, 30.79], [0.15, 1.96, 30.79], [8.4, 0.67, 30.87], [0.68, 0.37, 30.87], [10.14, 0.52, 29.6], [-4.96, 8.8, 29.68], [8.45, 1.93, 29.68], [-1.02, 2.61, 29.65], [4.51, 8.12, 29.65], [-0.35, 4.16, 28.19], [3.49, 8.76, 28.21], [-0.0, 1.98, 28.21], [8.48, 0.73, 28.21], [0.6, 0.31, 28.21], [10.14, 0.52, 26.83], [-4.92, 8.83, 26.83], [8.41, 1.9, 26.83], [-1.01, 2.61, 26.83], [4.49, 8.12, 26.83], [-0.36, 4.15, 25.45], [3.53, 8.76, 25.42], [-0.04, 1.97, 25.43], [8.48, 0.72, 25.44], [0.6, 0.31, 25.43], [10.13, 0.52, 24.03], [-4.97, 8.78, 23.96], [8.45, 1.94, 23.98], [-1.0, 2.63, 23.95], [4.47, 8.09, 23.93], [-0.24, 4.26, 22.76], [3.36, 8.76, 22.66], [0.15, 2.0, 22.7], [8.38, 0.67, 22.84], [0.71, 0.39, 22.86], [-3.15, 9.0, 30.86], [6.13, 3.93, 30.79], [-2.65, 6.81, 30.79], [5.6, 5.52, 30.87], [-2.11, 5.22, 30.87], [7.34, 5.37, 29.6], [-2.16, 3.96, 29.68], [5.65, 6.78, 29.68], [-3.82, 7.46, 29.65], [7.3, 3.28, 29.65], [-3.15, 9.0, 28.19], [6.29, 3.91, 28.21], [-2.8, 6.82, 28.21], [5.68, 5.58, 28.21], [-2.19, 5.16, 28.21], [7.34, 5.37, 26.83], [-2.12, 3.98, 26.83], [5.61, 6.75, 26.83], [-3.8, 7.46, 26.83], [7.29, 3.28, 26.83], [-3.16, 9.0, 25.46], [6.28, 3.92, 25.42], [-2.8, 6.82, 25.42], [5.69, 5.6, 25.41], [-2.2, 5.14, 25.42], [7.33, 5.37, 24.03], [-2.14, 3.99, 23.94], [5.61, 6.73, 23.9], [-3.83, 7.47, 23.98], [7.3, 3.27, 23.99], [-3.16, 9.02, 22.75], [6.09, 3.84, 22.89], [-2.6, 6.88, 22.91], [5.62, 5.46, 22.6], [-2.12, 5.26, 22.68], [6.64, 1.73, 30.86], [-0.86, 6.35, 30.79], [1.55, 9.23, 30.79], [-1.39, 7.94, 30.87], [2.08, 7.64, 30.87], [0.35, 7.79, 29.6], [2.03, 6.38, 29.68], [-1.34, 9.2, 29.68], [5.98, 0.19, 29.65], [0.31, 5.7, 29.65], [6.64, 1.74, 28.19], [-0.71, 6.34, 28.21], [1.4, 9.25, 28.21], [-1.32, 8.0, 28.21], [2.0, 7.58, 28.21], [0.34, 7.79, 26.83], [2.07, 6.41, 26.83], [-1.38, 9.17, 26.83], [5.99, 0.19, 26.83], [0.29, 5.7, 26.83], [6.65, 1.74, 25.46], [-0.74, 6.34, 25.44], [1.4, 9.27, 25.46], [-1.33, 8.01, 25.45], [2.04, 7.61, 25.46], [0.37, 7.8, 24.14], [2.05, 6.39, 24.07], [-1.35, 9.2, 24.0], [5.98, 0.19, 24.02], [0.34, 5.71, 24.08], [6.66, 1.73, 22.75], [-0.82, 6.39, 23.01], [1.49, 9.21, 22.86], [-1.26, 8.01, 22.64], [2.03, 7.62, 22.86], [3.84, 6.58, 30.86], [1.94, 1.51, 30.79], [4.35, 4.38, 30.79], [1.41, 3.1, 30.87], [4.88, 2.79, 30.87], [3.14, 2.95, 29.6], [4.83, 1.53, 29.68], [1.45, 4.36, 29.68], [3.18, 5.04, 29.65], [3.11, 0.85, 29.65], [3.84, 6.58, 28.19], [2.09, 1.49, 28.21], [4.19, 4.4, 28.21], [1.48, 3.15, 28.21], [4.8, 2.74, 28.21], [3.14, 2.94, 26.83], [4.87, 1.56, 26.83], [1.42, 4.33, 26.83], [3.19, 5.03, 26.83], [3.09, 0.86, 26.83], [3.85, 6.58, 25.45], [2.09, 1.47, 25.45], [4.22, 4.4, 25.44], [1.46, 3.12, 25.47], [4.82, 2.73, 25.45], [3.13, 2.94, 24.14], [4.83, 1.53, 23.99], [1.46, 4.35, 24.09], [3.17, 5.03, 24.05], [3.11, 0.86, 24.03], [3.7, 6.49, 22.66], [1.98, 1.54, 22.88], [4.3, 4.34, 22.92], [1.47, 3.13, 22.87], [4.74, 2.71, 22.62]], "relaxed_positions_A": [[1.87, 1.08, 7.53], [-5.59, 9.69, 8.83], [0.0, 2.15, 10.12], [1.87, 1.08, 12.82], [0.0, 0.0, 14.12], [0.0, 2.15, 15.42], [1.92, 1.19, 18.04], [0.07, 0.04, 19.25], [-0.12, 2.15, 20.6], [0.01, 4.31, 7.53], [-1.86, 3.23, 8.83], [-1.86, 5.38, 10.12], [0.0, 4.31, 12.82], [-1.87, 3.23, 14.12], [-1.87, 5.38, 15.42], [-0.02, 4.32, 18.1], [9.23, 3.18, 19.23], [-1.97, 5.24, 20.6], [-1.86, 7.54, 7.53], [-3.72, 6.46, 8.83], [-3.73, 8.61, 10.12], [-1.87, 7.54, 12.82], [-3.73, 6.46, 14.12], [-3.73, 8.61, 15.42], [-1.73, 7.53, 18.06], [-3.7, 6.51, 19.24], [-3.67, 8.66, 20.54], [5.6, 1.08, 7.53], [-1.86, 9.69, 8.83], [3.73, 2.15, 10.12], [5.6, 1.08, 12.82], [-1.87, 9.69, 14.12], [3.73, 2.15, 15.42], [5.64, 1.08, 17.98], [-1.78, 9.72, 19.29], [3.84, 2.17, 20.71], [3.74, 4.31, 7.53], [1.87, 3.23, 8.83], [1.87, 5.38, 10.12], [3.73, 4.31, 12.82], [1.87, 3.23, 14.12], [1.87, 5.38, 15.42], [3.59, 4.37, 18.14], [1.83, 3.27, 19.47], [1.52, 5.17, 21.16], [1.87, 7.54, 7.53], [0.01, 6.46, 8.83], [0.0, 8.61, 10.12], [1.87, 7.54, 12.82], [0.0, 6.46, 14.12], [0.0, 8.61, 15.42], [1.82, 7.4, 18.16], [0.01, 6.43, 19.52], [0.04, 8.68, 20.81], [9.33, 1.08, 7.53], [1.87, 9.69, 8.83], [7.46, 2.15, 10.12], [9.33, 1.08, 12.82], [1.87, 9.69, 14.12], [7.46, 2.15, 15.42], [9.37, 1.05, 17.9], [1.87, 9.65, 19.24], [7.34, 2.07, 20.54], [7.47, 4.31, 7.53], [5.6, 3.23, 8.83], [5.6, 5.38, 10.12], [7.46, 4.31, 12.82], [5.6, 3.23, 14.12], [5.6, 5.38, 15.42], [7.43, 4.33, 17.92], [5.57, 3.26, 19.24], [5.64, 5.47, 20.55], [5.6, 7.54, 7.53], [3.74, 6.46, 8.83], [3.73, 8.61, 10.12], [5.6, 7.54, 12.82], [3.73, 6.46, 14.12], [3.73, 8.61, 15.42], [5.72, 7.64, 17.87], [3.72, 6.47, 19.39], [3.78, 8.63, 20.55], [-0.41, 4.06, 30.93], [3.28, 8.68, 30.86], [0.1, 1.87, 30.86], [8.35, 0.58, 30.95], [0.63, 0.28, 30.94], [10.08, 0.43, 29.67], [-5.02, 8.71, 29.75], [8.39, 1.84, 29.75], [-1.07, 2.52, 29.73], [4.45, 8.03, 29.73], [-0.41, 4.06, 28.26], [3.44, 8.67, 28.29], [-0.06, 1.88, 28.29], [8.42, 0.64, 28.28], [0.55, 0.22, 28.28], [10.08, 0.43, 26.9], [-4.98, 8.74, 26.9], [8.36, 1.81, 26.9], [-1.06, 2.52, 26.9], [4.44, 8.03, 26.9], [-0.42, 4.06, 25.52], [3.48, 8.66, 25.46], [-0.11, 1.88, 25.48], [8.41, 0.62, 25.48], [0.55, 0.23, 25.48], [10.07, 0.42, 24.06], [-5.03, 8.68, 24.02], [8.38, 1.84, 24.03], [-1.07, 2.53, 24.01], [4.43, 8.0, 23.98], [-0.28, 4.15, 22.84], [3.35, 8.67, 22.64], [0.07, 1.89, 22.75], [8.3, 0.55, 22.86], [0.66, 0.31, 22.9], [-3.21, 8.91, 30.93], [6.08, 3.83, 30.86], [-2.7, 6.71, 30.86], [5.55, 5.43, 30.95], [-2.17, 5.12, 30.94], [7.29, 5.27, 29.67], [-2.22, 3.86, 29.75], [5.6, 6.68, 29.75], [-3.87, 7.37, 29.73], [7.25, 3.18, 29.73], [-3.2, 8.91, 28.26], [6.23, 3.82, 28.29], [-2.85, 6.73, 28.29], [5.62, 5.48, 28.28], [-2.25, 5.07, 28.28], [7.28, 5.27, 26.9], [-2.18, 3.89, 26.9], [5.56, 6.66, 26.9], [-3.86, 7.36, 26.9], [7.23, 3.19, 26.9], [-3.21, 8.91, 25.52], [6.25, 3.82, 25.48], [-2.88, 6.73, 25.49], [5.62, 5.49, 25.46], [-2.25, 5.06, 25.48], [7.28, 5.27, 24.07], [-2.17, 3.9, 23.98], [5.54, 6.64, 23.96], [-3.91, 7.37, 24.05], [7.29, 3.17, 24.04], [-3.21, 8.9, 22.84], [6.08, 3.77, 22.92], [-2.68, 6.77, 22.96], [5.55, 5.37, 22.65], [-2.14, 5.17, 22.72], [6.59, 1.64, 30.93], [-0.92, 6.26, 30.86], [1.5, 9.14, 30.86], [-1.45, 7.85, 30.95], [2.03, 7.55, 30.94], [0.29, 7.7, 29.67], [1.98, 6.28, 29.75], [-1.4, 9.11, 29.75], [5.92, 0.1, 29.73], [0.26, 5.6, 29.73], [6.59, 1.64, 28.26], [-0.76, 6.24, 28.29], [1.34, 9.15, 28.29], [-1.37, 7.9, 28.28], [1.95, 7.49, 28.28], [0.29, 7.7, 26.9], [2.02, 6.31, 26.9], [-1.44, 9.08, 26.9], [5.93, 0.09, 26.9], [0.24, 5.61, 26.9], [6.59, 1.64, 25.51], [-0.77, 6.25, 25.52], [1.31, 9.17, 25.49], [-1.39, 7.91, 25.51], [1.98, 7.53, 25.51], [0.3, 7.71, 24.14], [2.0, 6.3, 24.12], [-1.41, 9.12, 24.04], [5.92, 0.1, 24.06], [0.3, 5.61, 24.15], [6.61, 1.65, 22.79], [-0.87, 6.31, 23.02], [1.32, 9.11, 22.72], [-1.38, 7.91, 22.73], [1.97, 7.56, 22.88], [3.79, 6.49, 30.93], [1.88, 1.41, 30.86], [4.29, 4.29, 30.86], [1.35, 3.0, 30.95], [4.83, 2.7, 30.94], [3.09, 2.85, 29.67], [4.78, 1.44, 29.75], [1.4, 4.26, 29.75], [3.12, 4.94, 29.73], [3.05, 0.76, 29.73], [3.79, 6.49, 28.26], [2.04, 1.4, 28.29], [4.14, 4.31, 28.29], [1.43, 3.06, 28.28], [4.75, 2.64, 28.28], [3.09, 2.85, 26.9], [4.82, 1.47, 26.9], [1.36, 4.23, 26.9], [3.14, 4.94, 26.9], [3.04, 0.76, 26.9], [3.8, 6.49, 25.49], [2.07, 1.38, 25.51], [4.15, 4.3, 25.5], [1.4, 3.01, 25.52], [4.76, 2.64, 25.49], [3.1, 2.85, 24.14], [4.8, 1.45, 24.02], [1.39, 4.27, 24.16], [3.1, 4.94, 24.11], [3.07, 0.76, 24.07], [3.63, 6.37, 22.73], [1.96, 1.44, 22.86], [4.24, 4.24, 22.92], [1.4, 3.01, 22.95], [4.73, 2.63, 22.65]], "largest_force_eV_per_A": 0.065}, "notes_on_the_results": {"warnings": ["PtSe₂ has few states at its Fermi level, which its faces, strain or doping can therefore move, and it's calculated without spin–orbit coupling. On this k-mesh its slab shows a gap of 0.36 eV, within which that level is unsure, and the standard errors allow half of it.", "The calculated cell of PtSe₂ differs in shape from its measured one by over 5%, so the fit and the strains may not be the real crystal's."]}, "run_times": ["structure search with the learned potential PET-MAD and D3 (221 atoms): 672 s on 16 vCPUs (AMD EPYC).", "r²SCAN+rVV10 relaxation of a slab in our DFT code, 3 runs (81 to 221 atoms): 63 to 1,459 s each on 16 vCPUs (AMD EPYC).", "r²SCAN+rVV10 single point of a slab in our DFT code (221 atoms): 621 s on 60 vCPUs (Intel Xeon).", "r²SCAN+rVV10 single point of a slab in our DFT code, 2 runs (81 to 140 atoms): 170 to 582 s each on 16 vCPUs (AMD EPYC, Intel Xeon)."]}